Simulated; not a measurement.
{"formula": "Mn2FeWO6", "space_group": "P1", "property": "electric field gradients and quadrupole couplings", "method": {"name": "r²SCAN+U (U = 1.7 eV on Mn, 2.5 eV on Fe and 3 eV on W)", "program": "dft", "known_error": "In our tests on 74 crystals, none a known magnet or with a U, 83 quadrupole couplings lay typically 10% from the measured ones, but small ones can be far off, and in four salts with nearly degenerate d orbitals Fe's Mössbauer splittings were mostly 1.6 to 3 times too large."}, "notes": ["The gradients are for atoms at rest. Vzz is the tensor's principal value of largest size. A coupling is the size of eQVzz/h, for the isotope's tabulated quadrupole moment Q (Stone, IAEA, INDC(NDS)-0833, 2021). A site's number counts its element's sites in the structure's order.", "Spin–orbit coupling is left out, which can move the gradients at and beside W. In our tests it moved some heavy elements' by next to nothing, and Bi's in Bi₂Se₃ by over half.", "We haven't compared a gradient at W with measurement, so the known error doesn't cover it.", "The gradients are those of the magnetic state, whose order, uneven filling of the orbitals or slight distortion can give a site a gradient or an asymmetry that the structure's symmetry forbids. Where it makes a site's atoms differ, the largest is given. An NQR line leaves out the hyperfine field of that order, which would split it.", "The remaining notes are on the crystal's structure and ground state.", "In our tests on oxides, the gap in r²SCAN with a U missed measured ones by 0.5 eV on average, and was about as often too wide as too narrow.", "With spin–orbit coupling a gap in r²SCAN+U is usually too narrow, so it needn't be nearer the real one than the gap without.", "r²SCAN+U can choose the wrong magnetic order, or give one to a crystal that really has none.", "With a U, an order of the d orbitals can distort a crystal far more than it really does."], "caution": "Some of these results are doubtful; see the notes after them.", "values": {"sites": {"Mn1": {"Vzz_1e21_V_per_m2": 6.3, "asymmetry": 0.02, "Vzz_axis": "at 73° to its shortest bond (to O)", "isotope": "55Mn", "quadrupole_coupling_size_MHz": 50.3, "highest_NQR_line_MHz": 15.1}, "Mn2": {"Vzz_1e21_V_per_m2": 2.3, "asymmetry": 0.65, "Vzz_axis": "at 74° to its shortest bond (to O)", "isotope": "55Mn", "quadrupole_coupling_size_MHz": 18.3, "highest_NQR_line_MHz": 5.14}, "Fe": {"Vzz_1e21_V_per_m2": 16.0, "asymmetry": 0.15}, "W": {"Vzz_1e21_V_per_m2": 9.27, "asymmetry": 0.51}, "O1": {"Vzz_1e21_V_per_m2": -2.94, "asymmetry": 0.92, "isotope": "17O", "quadrupole_coupling_size_MHz": 1.82, "highest_NQR_line_MHz": 0.488}, "O2": {"Vzz_1e21_V_per_m2": -2.12, "asymmetry": 0.63, "isotope": "17O", "quadrupole_coupling_size_MHz": 1.31, "highest_NQR_line_MHz": 0.368}, "O3": {"Vzz_1e21_V_per_m2": 3.26, "asymmetry": 0.83, "isotope": "17O", "quadrupole_coupling_size_MHz": 2.02, "highest_NQR_line_MHz": 0.549}, "O4": {"Vzz_1e21_V_per_m2": -2.06, "asymmetry": 0.49, "isotope": "17O", "quadrupole_coupling_size_MHz": 1.27, "highest_NQR_line_MHz": 0.367}, "O5": {"Vzz_1e21_V_per_m2": 2.7, "asymmetry": 0.72, "isotope": "17O", "quadrupole_coupling_size_MHz": 1.67, "highest_NQR_line_MHz": 0.464}, "O6": {"Vzz_1e21_V_per_m2": -2.01, "asymmetry": 0.73, "isotope": "17O", "quadrupole_coupling_size_MHz": 1.24, "highest_NQR_line_MHz": 0.344}}}, "structure": {"cell": {"a": 5.286, "b": 5.292, "c": 5.53, "alpha": 117.43, "beta": 91.47, "gamma": 119.3}, "sites": [["Mn", "1a", 0, 0, 0], ["Mn", "1a", 0.4925, 0.9879, 0.4834], ["Fe", "1a", 0.7721, 0.546, 0.3276], ["W", "1a", 0.2813, 0.5623, 0.8448], ["O", "1a", 0.0815, 0.7247, 0.1225], ["O", "1a", 0.1635, 0.7041, 0.6335], ["O", "1a", 0.399, 0.4705, 0.1296], ["O", "1a", 0.5326, 0.4598, 0.6458], ["O", "1a", 0.6447, 0.0334, 0.1155], ["O", "1a", 0.9291, 0.1088, 0.6478]], "relaxed_in": "r²SCAN+U (U = 1.7 eV on Mn, 2.5 eV on Fe and 3 eV on W)", "starting_structure": "a calculated one from the Materials Project"}, "ground_state": {"method": "r²SCAN+U", "program": "dft", "energy_above_hull_meV_per_atom": 33, "magnetic_order": "antiferromagnetic"}, "notes_on_the_results": {"notes": ["By Löwdin's projections, Mn1's d orbitals hold 5.24 electrons, and dxy + dx²−y² − (dxz + dyz)/2 − dz² is +0.04, with z along the axis of Vzz; Mn2's d orbitals hold 5.22 electrons, and dxy + dx²−y² − (dxz + dyz)/2 − dz² is 0.00, with z along the axis of Vzz. These counts move charge from anions to cations, so they compare only between sites with like neighbours, and to about 0.03 electron. A positive imbalance makes Vzz more positive, but uneven p orbitals, which aren't counted, often outweigh it.", "Where the asymmetry is near 1, Vzz's sign and axis say little.", "The remaining notes are on the crystal's structure and ground state.", "The crystal's relaxation began in space group R3 with 10 atoms in the primitive cell, and didn't keep that symmetry.", "The lowest calculated mixture of competing phases rests on the fitted energy of Fe, with which that metal's compounds are usually off by 0.1 eV for each of its atoms, and seldom by over 0.3. Alloys and other metal-rich compounds of Fe are left out in r²SCAN+U, and one of them might lower the mixture.", "The electrons with a U may settle in several states, and this is the lowest that a search found in this cell."]}, "run_times": {"this_property": ["r²SCAN+U single point with electric field gradients (20 atoms, 196 k-points, spin-polarised): 48 s on 16 vCPUs (AMD EPYC).", "r²SCAN+U single point (20 atoms, 196 k-points, spin-polarised): 70 s on 16 vCPUs (AMD EPYC).", "Together these used 31 vCPU-minutes."]}}